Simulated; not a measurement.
{"series": "The size of Mg on a site of Al in metals", "what_changes": "the host", "about": "These values are gathered from the members' own records, and the series may have further members that aren't given here. A pair of members is compared in the methods that have both. The methods disagree on it if two put it in opposite orders, each by more than any stated margin, and it's otherwise too close to tell if one is within that margin. Signs are counted likewise. A percentage is null where the mean size is within the margin. Agreement between methods doesn't show that they're right.", "quantities": [{"quantity": "the relaxation volume, in Å³", "methods_and_checks": ["Plane-wave PAW DFT, from supercells' stresses, with each method on its own lattice. On about 4×4×4 k-points the main method (PBEsol, or RPBE in Fe, Co and Ni) missed 63 measured volumes of solutes and vacancies in elemental metals by just over 25% of their mean size on average, with every clear sign right, which narrowly fails a mark that was set beforehand. It was worst in iron and for both vacancies that were checked, whose contractions came out about twice the measured ones. No compound was checked. The series' departures from straight lines depend on the k-mesh, and are unsure."], "members": [{"member": "B2 NiAl", "PBEsol": 3.2, "r²SCAN": 3.2, "RPBE": 3.8}, {"member": "B2 RuAl", "PBEsol": 2.9, "r²SCAN": 2.9, "RPBE": 3.4}, {"member": "L1₂ Al3Sc", "PBEsol": 5.7, "r²SCAN": 6.0, "RPBE": 6.2}, {"member": "θ-phase CuAl2", "PBEsol": 3.7, "r²SCAN": 4.0, "RPBE": 4.4}], "agreement": {"margin": 0.7, "all methods": {"on_each_member's_sign": {"agree": 4, "disagree": 0}, "on_each_pair's_order": {"agree": 4, "disagree": 0, "too_close_to_tell": 2}}, "r²SCAN against PBEsol": {"on_each_member's_sign": {"agree": 4, "disagree": 0}, "on_each_pair's_order": {"agree": 4, "disagree": 0, "too_close_to_tell": 2}, "mean_difference": 0.15, "mean_absolute_difference_as_percent_of_the_mean_size": 3.9, "mean_absolute_difference_in_changes_between_members_as_percent_of_their_mean_size": 13.5}, "RPBE against PBEsol": {"on_each_member's_sign": {"agree": 4, "disagree": 0}, "on_each_pair's_order": {"agree": 4, "disagree": 0, "too_close_to_tell": 2}, "mean_difference": 0.575, "mean_absolute_difference_as_percent_of_the_mean_size": 14.8, "mean_absolute_difference_in_changes_between_members_as_percent_of_their_mean_size": 7.9}}}]}